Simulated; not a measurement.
{"formula": "FeCo2Pt8", "space_group": "C2/m", "property": "band gap", "method": {"name": "HSE06, without phonons or spin–orbit coupling", "program": "dft", "known_error": "In our tests HSE06 closed several narrow gaps, of up to 0.3 eV, and an optical one of 0.75 eV. A zero can also be false where the real crystal has a lower symmetry."}, "notes": ["The remaining notes are on the crystal's structure and ground state.", "r²SCAN puts the magnetic metals Cr, Fe and Co too low in energy beside many of their compounds, so one that has been made can seem unstable, most of all where that element is among its competing phases.", "r²SCAN can give a metal moments that are too large, or that the real one lacks, and can choose the wrong order."], "structure": {"cell": {"a": 13.941, "b": 3.883, "c": 6.082, "beta": 105.09}, "sites": [["Fe", "2a", 0, 0, 0], ["Co", "4i", 0.2737, 0, 0.3682], ["Pt", "4i", 0.0971, 0, 0.452], ["Pt", "4i", 0.181, 0, 0.9165], ["Pt", "4i", 0.3601, 0, 0.8094], ["Pt", "4i", 0.4533, 0, 0.2697]], "relaxed_in": "r²SCAN", "starting_structure": "a calculated one from the Alexandria database"}, "values": {"band_gap_eV": 0.0}, "ground_state": {"method": "r²SCAN", "program": "dft", "energy_above_hull_meV_per_atom": 34, "band_gap_eV": 0.0, "band_gap_with_spin_orbit_eV": 0.0, "magnetic_order": "ferromagnetic"}, "notes_on_the_results": {"notes": ["Neither spin has a gap at the Fermi level in HSE06."]}, "run_times": {"this_property": ["HSE06 single point with band energies (11 atoms, 135 k-points, bands at 14 k-points, spin-polarised): 2.4 min on 16 vCPUs (AMD EPYC).", "HSE06 single point (11 atoms, 135 k-points, spin-polarised): 1.9 min on 16 vCPUs (AMD EPYC).", "Together these used 69 vCPU-minutes."]}}